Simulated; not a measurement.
{"material": "amorphous Y₀.₆Er₀.₄O₁.₅ on 4H-SiC", "family": "amorphous insulators on GaN and silicon carbide", "design": {"channel": "4H-SiC", "host": "Y", "guest": "Er", "share": 0.4, "nitrogen": 0}, "what": "one periodic stack of amorphous Y₀.₆Er₀.₄O₁.₅ and 4H-SiC(0001), with two interfaces", "formula": "Er15Y23C120H24O69Si120", "method": "Quenched from the melt with the learned potential PET-MAD, and partly relaxed in r²SCAN (our DFT code) with the channel's inner planes held. The barriers use this stack's line-up, HSE06 edges for the channel, and dielectric-dependent PBE0 edges for the vibrating glass. The channel is two mirrored halves, whose backs are capped with hydrogen and face each other across a gap.", "check_against_measurements": {"summary": "Barriers for holes were compared with 18 photoemission values from three groups, mostly of simple oxides on GaN. A change of insulator within one group's values was 0.63 eV off, against 1.03 eV for predicting no change, but among the metal oxides alone it was hardly better than predicting no change. Barriers for electrons failed the same check (1.6 eV off, no better than no change), and oxynitrides, the interface's own dipole and the other properties are unchecked.", "properties": {"barrier for holes": {"bar": "missed, with an error in a change of 0.63 eV, where 0.5 was allowed and predicting no change gives 1.03", "least_change_taken_as_resolved": "0.65 eV"}}, "failed": {"barrier for electrons": "an error in a change of 1.63 eV, against a bar of 0.50 and 1.60 for predicting no change"}}, "known_limit": "Against 12 measured cases on GaN and SiC, ten of this method's conduction edges were within about 0.8 eV, as often high as low. MgO's was about 3 eV too low, and that of an oxide of Al and Ti 1.5 eV too high. So a change in the barrier for electrons between insulators was no better than predicting none. Where our DFT code holds a lanthanide's 4f shell in the core, it uses pslibrary's PAW files with an added f projector. That projector was set by agreement with VASP, so a repeat in VASP isn't wholly independent.", "caveats": ["The learned potential treated Er as Y. DFT has Er with its 4f shell in the core, so the edges leave out any 4f levels.", "By our own rule, a cell is partly crystallised if its cations' strongest Bragg peak is over half a perfect crystal's. Glassy ones have 0.15 to 0.4 of it, and some lie between.", "The hybrid's gaps of these glasses can miss those of real films by about 2 eV either way. Silica's is 9.9 eV against a measured 8.9 (Afanas'ev and Stesmans, 2000), and MgO's barriers on GaN are 2.3 eV for holes and 0.1 for electrons, against a measured 1.2 and 2.8 (Supardan and colleagues, 2019)."], "quench_ps": 14.1, "partly_crystallised": false, "strongest_bragg_peak_of_the_cations": 0.292, "barriers_ev": {"electrons": -0.249, "holes": 2.718}, "r2scan_gap_at_one_k_point_ev": 1.834, "largest_force_left_ev_angstrom": 0.13, "structure_from_learned_potential": {"lattice_angstrom": [[9.228, 5.328, 0.0], [-9.228, 5.328, 0.0], [0.0, 0.0, 45.665]], "sites_fractional": [["Si", 0.9971, 0.5081, 0.6001], ["Si", 0.17, 0.84, 0.6018], ["Si", 0.0053, 0.0068, 0.6008], ["Si", 0.1722, 0.3436, 0.6012], ["Si", 0.3324, 0.6696, 0.5992], ["Si", 0.34, 0.1777, 0.6008], ["Si", 0.5072, 0.5067, 0.5998], ["Si", 0.665, 0.8378, 0.5994], ["Si", 0.5025, 0.006, 0.6006], ["Si", 0.6694, 0.3352, 0.6017], ["Si", 0.8344, 0.6733, 0.5993], ["Si", 0.8411, 0.1732, 0.6008], ["C", 0.1665, 0.6719, 0.5865], ["C", 0.3362, 0.007, 0.5872], ["C", 0.1703, 0.1744, 0.5875], ["C", 0.3375, 0.5048, 0.5864], ["C", 0.4991, 0.8379, 0.5863], ["C", 0.5058, 0.3385, 0.5865], ["C", 0.6694, 0.6739, 0.5856], ["C", 0.8367, 0.0042, 0.5869], ["C", 0.6715, 0.1703, 0.5873], ["C", 0.8307, 0.5036, 0.5863], ["C", 0.0037, 0.8394, 0.587], ["C", 0.0044, 0.3417, 0.5872], ["Si", 0.1664, 0.6677, 0.5452], ["Si", 0.3337, 0.0011, 0.5455], ["Si", 0.1673, 0.168, 0.5455], ["Si", 0.3337, 0.5004, 0.5451], ["Si", 0.4996, 0.8341, 0.5449], ["Si", 0.5012, 0.3339, 0.5452], ["Si", 0.667, 0.6678, 0.5447], ["Si", 0.834, 0.0006, 0.5452], ["Si", 0.6674, 0.1674, 0.5455], ["Si", 0.8323, 0.5001, 0.545], ["Si", 0.0009, 0.8346, 0.5453], ["Si", 0.0009, 0.3348, 0.5454], ["C", 0.1667, 0.5, 0.5313], ["C", 0.3333, 0.8333, 0.5313], ["C", 0.1667, 1.0, 0.5313], ["C", 0.3333, 0.3333, 0.5313], ["C", 0.5, 0.6667, 0.5313], ["C", 0.5, 0.1667, 0.5313], ["C", 0.6667, 0.5, 0.5313], ["C", 0.8333, 0.8333, 0.5313], ["C", 0.6667, 1.0, 0.5313], ["C", 0.8333, 0.3333, 0.5313], ["C", 0.0, 0.6667, 0.5313], ["C", 0.0, 0.1667, 0.5313], ["Si", 0.1667, 0.5, 0.4898], ["Si", 0.3333, 0.8333, 0.4898], ["Si", 0.1667, 1.0, 0.4898], ["Si", 0.3333, 0.3333, 0.4898], ["Si", 0.5, 0.6667, 0.4898], ["Si", 0.5, 0.1667, 0.4898], ["Si", 0.6667, 0.5, 0.4898], ["Si", 0.8333, 0.8333, 0.4898], ["Si", 0.6667, 1.0, 0.4898], ["Si", 0.8333, 0.3333, 0.4898], ["Si", 0.0, 0.6667, 0.4898], ["Si", 0.0, 0.1667, 0.4898], ["C", 0.1667, 0.6667, 0.476], ["C", 0.3333, 0.0, 0.476], ["C", 0.1667, 0.1667, 0.476], ["C", 0.3333, 0.5, 0.476], ["C", 0.5, 0.8333, 0.476], ["C", 0.5, 0.3333, 0.476], ["C", 0.6667, 0.6667, 0.476], ["C", 0.8333, 0.0, 0.476], ["C", 0.6667, 0.1667, 0.476], ["C", 0.8333, 0.5, 0.476], ["C", 0.0, 0.8333, 0.476], ["C", 0.0, 0.3333, 0.476], ["Si", 0.1667, 0.6667, 0.4347], ["Si", 0.3333, 0.0, 0.4347], ["Si", 0.1667, 0.1667, 0.4347], ["Si", 0.3333, 0.5, 0.4347], ["Si", 0.5, 0.8333, 0.4347], ["Si", 0.5, 0.3333, 0.4347], ["Si", 0.6667, 0.6667, 0.4347], ["Si", 0.8333, 0.0, 0.4347], ["Si", 0.6667, 0.1667, 0.4347], ["Si", 0.8333, 0.5, 0.4347], ["Si", 0.0, 0.8333, 0.4347], ["Si", 0.0, 0.3333, 0.4347], ["C", 1.0, 0.5, 0.421], ["C", 0.1667, 0.8333, 0.421], ["C", 0.0, 0.0, 0.421], ["C", 0.1667, 0.3333, 0.421], ["C", 0.3333, 0.6667, 0.421], ["C", 0.3333, 0.1667, 0.421], ["C", 0.5, 0.5, 0.421], ["C", 0.6667, 0.8333, 0.421], ["C", 0.5, 1.0, 0.421], ["C", 0.6667, 0.3333, 0.421], ["C", 0.8333, 0.6667, 0.421], ["C", 0.8333, 0.1667, 0.421], ["Si", 1.0, 0.5, 0.3796], ["Si", 0.1667, 0.8333, 0.3796], ["Si", 0.0, 0.0, 0.3796], ["Si", 0.1667, 0.3333, 0.3796], ["Si", 0.3333, 0.6667, 0.3796], ["Si", 0.3333, 0.1667, 0.3796], ["Si", 0.5, 0.5, 0.3796], ["Si", 0.6667, 0.8333, 0.3796], ["Si", 0.5, 1.0, 0.3796], ["Si", 0.6667, 0.3333, 0.3796], ["Si", 0.8333, 0.6667, 0.3796], ["Si", 0.8333, 0.1667, 0.3796], ["C", 0.1667, 0.6667, 0.3658], ["C", 0.3333, 0.0, 0.3658], ["C", 0.1667, 0.1667, 0.3658], ["C", 0.3333, 0.5, 0.3658], ["C", 0.5, 0.8333, 0.3658], ["C", 0.5, 0.3333, 0.3658], ["C", 0.6667, 0.6667, 0.3658], ["C", 0.8333, 0.0, 0.3658], ["C", 0.6667, 0.1667, 0.3658], ["C", 0.8333, 0.5, 0.3658], ["C", 0.0, 0.8333, 0.3658], ["C", 0.0, 0.3333, 0.3658], ["H", 0.1667, 0.6667, 0.3423], ["H", 0.3333, 0.0, 0.3423], ["H", 0.1667, 0.1667, 0.3423], ["H", 0.3333, 0.5, 0.3423], ["H", 0.5, 0.8333, 0.3423], ["H", 0.5, 0.3333, 0.3423], ["H", 0.6667, 0.6667, 0.3423], ["H", 0.8333, 0.0, 0.3423], ["H", 0.6667, 0.1667, 0.3423], ["H", 0.8333, 0.5, 0.3423], ["H", 0.0, 0.8333, 0.3423], ["H", 0.0, 0.3333, 0.3423], ["Si", 0.9998, 0.5006, 0.0005], ["Si", 0.1613, 0.8343, 0.0002], ["Si", 0.9918, 0.9932, 0.0004], ["Si", 0.1681, 0.3268, 0.0001], ["Si", 0.329, 0.6628, 0.0004], ["Si", 0.33, 0.1624, 0.9999], ["Si", 0.4998, 0.4972, 0.9994], ["Si", 0.6612, 0.8306, 0.9988], ["Si", 0.4939, 0.9953, 0.0011], ["Si", 0.664, 0.3284, 0.0002], ["Si", 0.8302, 0.6633, 0.0], ["Si", 0.8362, 0.1685, 0.9985], ["C", 0.1649, 0.6673, 0.0138], ["C", 0.33, 0.9982, 0.0144], ["C", 0.1627, 0.1596, 0.014], ["C", 0.3327, 0.4973, 0.0133], ["C", 0.4961, 0.8294, 0.0138], ["C", 0.498, 0.3303, 0.0134], ["C", 0.6643, 0.6655, 0.0132], ["C", 0.828, 0.9985, 0.0131], ["C", 0.6658, 0.1632, 0.0131], ["C", 0.8304, 0.4964, 0.0136], ["C", 0.9945, 0.8294, 0.0143], ["C", 0.0019, 0.3333, 0.0132], ["Si", 0.1665, 0.6669, 0.0552], ["Si", 0.3326, 0.9998, 0.0554], ["Si", 0.1659, 0.1653, 0.0552], ["Si", 0.3334, 0.4996, 0.0549], ["Si", 0.4995, 0.8326, 0.0551], ["Si", 0.4997, 0.3329, 0.055], ["Si", 0.6663, 0.6667, 0.0548], ["Si", 0.8321, 0.9998, 0.0547], ["Si", 0.6669, 0.1661, 0.0549], ["Si", 0.8327, 0.4994, 0.0551], ["Si", 0.999, 0.8327, 0.0553], ["Si", 0.0003, 0.3331, 0.0549], ["C", 0.1667, 0.5, 0.0688], ["C", 0.3333, 0.8333, 0.0688], ["C", 0.1667, 1.0, 0.0688], ["C", 0.3333, 0.3333, 0.0688], ["C", 0.5, 0.6667, 0.0688], ["C", 0.5, 0.1667, 0.0688], ["C", 0.6667, 0.5, 0.0688], ["C", 0.8333, 0.8333, 0.0688], ["C", 0.6667, 1.0, 0.0688], ["C", 0.8333, 0.3333, 0.0688], ["C", 0.0, 0.6667, 0.0688], ["C", 0.0, 0.1667, 0.0688], ["Si", 0.1667, 0.5, 0.1103], ["Si", 0.3333, 0.8333, 0.1103], ["Si", 0.1667, 1.0, 0.1103], ["Si", 0.3333, 0.3333, 0.1103], ["Si", 0.5, 0.6667, 0.1103], ["Si", 0.5, 0.1667, 0.1103], ["Si", 0.6667, 0.5, 0.1103], ["Si", 0.8333, 0.8333, 0.1103], ["Si", 0.6667, 1.0, 0.1103], ["Si", 0.8333, 0.3333, 0.1103], ["Si", 0.0, 0.6667, 0.1103], ["Si", 0.0, 0.1667, 0.1103], ["C", 0.1667, 0.6667, 0.1241], ["C", 0.3333, 0.0, 0.1241], ["C", 0.1667, 0.1667, 0.1241], ["C", 0.3333, 0.5, 0.1241], ["C", 0.5, 0.8333, 0.1241], ["C", 0.5, 0.3333, 0.1241], ["C", 0.6667, 0.6667, 0.1241], ["C", 0.8333, 0.0, 0.1241], ["C", 0.6667, 0.1667, 0.1241], ["C", 0.8333, 0.5, 0.1241], ["C", 0.0, 0.8333, 0.1241], ["C", 0.0, 0.3333, 0.1241], ["Si", 0.1667, 0.6667, 0.1654], ["Si", 0.3333, 0.0, 0.1654], ["Si", 0.1667, 0.1667, 0.1654], ["Si", 0.3333, 0.5, 0.1654], ["Si", 0.5, 0.8333, 0.1654], ["Si", 0.5, 0.3333, 0.1654], ["Si", 0.6667, 0.6667, 0.1654], ["Si", 0.8333, 0.0, 0.1654], ["Si", 0.6667, 0.1667, 0.1654], ["Si", 0.8333, 0.5, 0.1654], ["Si", 0.0, 0.8333, 0.1654], ["Si", 0.0, 0.3333, 0.1654], ["C", 1.0, 0.5, 0.1791], ["C", 0.1667, 0.8333, 0.1791], ["C", 0.0, 0.0, 0.1791], ["C", 0.1667, 0.3333, 0.1791], ["C", 0.3333, 0.6667, 0.1791], ["C", 0.3333, 0.1667, 0.1791], ["C", 0.5, 0.5, 0.1791], ["C", 0.6667, 0.8333, 0.1791], ["C", 0.5, 1.0, 0.1791], ["C", 0.6667, 0.3333, 0.1791], ["C", 0.8333, 0.6667, 0.1791], ["C", 0.8333, 0.1667, 0.1791], ["Si", 1.0, 0.5, 0.2206], ["Si", 0.1667, 0.8333, 0.2206], ["Si", 0.0, 0.0, 0.2206], ["Si", 0.1667, 0.3333, 0.2206], ["Si", 0.3333, 0.6667, 0.2206], ["Si", 0.3333, 0.1667, 0.2206], ["Si", 0.5, 0.5, 0.2206], ["Si", 0.6667, 0.8333, 0.2206], ["Si", 0.5, 1.0, 0.2206], ["Si", 0.6667, 0.3333, 0.2206], ["Si", 0.8333, 0.6667, 0.2206], ["Si", 0.8333, 0.1667, 0.2206], ["C", 0.1667, 0.6667, 0.2344], ["C", 0.3333, 0.0, 0.2344], ["C", 0.1667, 0.1667, 0.2344], ["C", 0.3333, 0.5, 0.2344], ["C", 0.5, 0.8333, 0.2344], ["C", 0.5, 0.3333, 0.2344], ["C", 0.6667, 0.6667, 0.2344], ["C", 0.8333, 0.0, 0.2344], ["C", 0.6667, 0.1667, 0.2344], ["C", 0.8333, 0.5, 0.2344], ["C", 0.0, 0.8333, 0.2344], ["C", 0.0, 0.3333, 0.2344], ["H", 0.1667, 0.6667, 0.2578], ["H", 0.3333, 0.0, 0.2578], ["H", 0.1667, 0.1667, 0.2578], ["H", 0.3333, 0.5, 0.2578], ["H", 0.5, 0.8333, 0.2578], ["H", 0.5, 0.3333, 0.2578], ["H", 0.6667, 0.6667, 0.2578], ["H", 0.8333, 0.0, 0.2578], ["H", 0.6667, 0.1667, 0.2578], ["H", 0.8333, 0.5, 0.2578], ["H", 0.0, 0.8333, 0.2578], ["H", 0.0, 0.3333, 0.2578], ["O", 0.0016, 0.507, 0.9645], ["Y", 0.3996, 0.4033, 0.6715], ["O", 0.5036, 0.4934, 0.9633], ["O", 0.5222, 0.7884, 0.7435], ["O", 0.0256, 0.2487, 0.7533], ["O", 0.38, 0.0877, 0.8295], ["O", 0.3234, 0.66, 0.9641], ["Y", 0.8722, 0.0067, 0.7627], ["Er", 0.6281, 0.5929, 0.8694], ["O", 0.6775, 0.3272, 0.6381], ["Y", 0.2633, 0.3579, 0.8782], ["Y", 0.1638, 0.6032, 0.8676], ["Y", 0.9783, 0.7717, 0.8722], ["O", 0.9737, 0.9785, 0.9649], ["O", 0.1859, 0.8098, 0.8925], ["O", 0.6593, 0.283, 0.9071], ["O", 0.6845, 0.2009, 0.7474], ["O", 0.8151, 0.5227, 0.7512], ["O", 0.2249, 0.1612, 0.6909], ["O", 0.9824, 0.519, 0.6356], ["O", 0.3107, 0.7796, 0.8378], ["Er", 0.8346, 0.5669, 0.8052], ["O", 0.6207, 0.8493, 0.8111], ["Y", 0.8243, 0.8487, 0.662], ["O", 0.1751, 0.3124, 0.9647], ["O", 0.1199, 0.3943, 0.8482], ["O", 0.4967, 0.0287, 0.6924], ["Y", 0.4877, 0.3134, 0.9325], ["Y", 0.7127, 0.1739, 0.6695], ["O", 0.2527, 0.2363, 0.7926], ["Er", 0.7982, 0.5156, 0.668], ["O", 0.9886, 0.9365, 0.9017], ["Y", 0.4739, 0.8179, 0.6663], ["O", 0.8461, 0.1823, 0.9624], ["O", 0.8114, 0.7599, 0.8421], ["O", 0.5988, 0.4307, 0.6972], ["O", 0.3192, 0.1685, 0.8986], ["Er", 0.1368, 0.1034, 0.9324], ["Y", 0.9222, 0.3893, 0.7433], ["Er", 0.1764, 0.6698, 0.7926], ["Er", 0.7936, 0.9632, 0.8421], ["O", 0.177, 0.8508, 0.6375], ["O", 0.6543, 0.8383, 0.6354], ["O", 0.1144, 0.627, 0.744], ["O", 0.4946, 0.644, 0.687], ["O", 0.0647, 0.996, 0.7507], ["O", 0.2666, 0.5576, 0.9063], ["O", 0.1892, 0.3986, 0.6982], ["Y", 0.9723, 0.7473, 0.7414], ["O", 0.7683, 0.7675, 0.7592], ["O", 0.6436, 0.7688, 0.8995], ["Er", 0.3071, 0.6005, 0.729], ["O", 0.6625, 0.3205, 0.9637], ["O", 0.9678, 0.4454, 0.7933], ["O", 0.3562, 0.9025, 0.7797], ["Y", 0.5315, 0.6503, 0.7848], ["Y", 0.8356, 0.4947, 0.9338], ["Er", 0.2221, 0.0133, 0.7864], ["Y", 0.291, 0.8125, 0.9361], ["O", 0.6723, 0.4196, 0.8436], ["O", 0.8325, 0.6807, 0.6352], ["O", 0.1784, 0.3566, 0.638], ["O", 0.6017, 0.4778, 0.7879], ["Y", 0.2251, 0.2374, 0.7376], ["O", 0.8088, 0.63, 0.9019], ["O", 0.6883, 0.1021, 0.8501], ["Y", 0.0416, 0.1861, 0.6705], ["O", 0.5205, 0.5095, 0.6349], ["O", 0.1575, 0.8449, 0.9648], ["O", 0.4811, 0.9869, 0.9653], ["O", 0.3226, 0.6643, 0.6351], ["O", 0.8511, 0.7204, 0.6977], ["Y", 0.0788, 0.3944, 0.9343], ["O", 0.8589, 0.1784, 0.6367], ["O", 0.2746, 0.721, 0.6924], ["O", 0.3496, 0.1949, 0.6368], ["Er", 0.8175, 0.8118, 0.9321], ["O", 0.8275, 0.6574, 0.9641], ["Y", 0.4951, 0.9568, 0.8187], ["Er", 0.6524, 0.1054, 0.9347], ["O", 0.4352, 0.4671, 0.7396], ["O", 0.8249, 0.0299, 0.6889], ["Er", 0.3683, 0.0174, 0.8767], ["O", 0.0076, 0.0125, 0.6375], ["Er", 0.4733, 0.6373, 0.9315], ["Y", 0.1404, 0.5328, 0.6658], ["O", 0.5048, 0.0099, 0.637], ["O", 0.382, 0.1431, 0.7496], ["Er", 0.4594, 0.3217, 0.8188], ["O", 0.9602, 0.4515, 0.9012], ["O", 0.4288, 0.4743, 0.8428], ["O", 0.6505, 0.8226, 0.9626], ["O", 0.9324, 0.0833, 0.8072], ["Er", 0.7986, 0.3387, 0.8645], ["Y", 0.3085, 0.0243, 0.6661], ["Y", 0.6367, 0.6538, 0.7198], ["O", 0.8858, 0.3854, 0.691], ["Er", 0.4913, 0.9956, 0.7395], ["O", 0.0392, 0.7747, 0.7898], ["Y", 0.5856, 0.3539, 0.7441], ["Y", 0.1021, 0.3256, 0.8018], ["O", 0.9722, 0.5878, 0.8462], ["O", 0.3294, 0.1625, 0.9638], ["O", 0.0816, 0.2359, 0.9067], ["O", 0.4746, 0.9545, 0.9079], ["O", 0.4695, 0.465, 0.9044], ["O", 0.2926, 0.553, 0.7823]]}, "structure_after_r2scan": {"lattice_angstrom": [[9.228, 5.328, 0.0], [-9.228, 5.328, 0.0], [0.0, 0.0, 45.665]], "sites_fractional": [["Si", 0.9982, 0.506, 0.6004], ["Si", 0.169, 0.8366, 0.6017], ["Si", 0.0015, 0.0011, 0.6008], ["Si", 0.1706, 0.3399, 0.6007], ["Si", 0.3326, 0.6671, 0.5992], ["Si", 0.339, 0.1749, 0.6009], ["Si", 0.5037, 0.5043, 0.6002], ["Si", 0.6663, 0.8373, 0.5987], ["Si", 0.5026, 0.0035, 0.6007], ["Si", 0.6699, 0.3339, 0.6019], ["Si", 0.833, 0.6693, 0.5999], ["Si", 0.841, 0.1714, 0.6004], ["C", 0.1669, 0.67, 0.5867], ["C", 0.3358, 0.0049, 0.5875], ["C", 0.1686, 0.1704, 0.5878], ["C", 0.3359, 0.5024, 0.5862], ["C", 0.4987, 0.8358, 0.5862], ["C", 0.5051, 0.337, 0.5869], ["C", 0.6682, 0.6708, 0.586], ["C", 0.8367, 0.0032, 0.5863], ["C", 0.6708, 0.1686, 0.5874], ["C", 0.8316, 0.5017, 0.5866], ["C", 0.0022, 0.8355, 0.5871], ["C", 0.004, 0.34, 0.5869], ["Si", 0.1664, 0.6673, 0.5452], ["Si", 0.3337, 0.0008, 0.5456], ["Si", 0.1669, 0.1672, 0.5456], ["Si", 0.3335, 0.5, 0.545], ["Si", 0.4994, 0.8337, 0.5449], ["Si", 0.5013, 0.3338, 0.5454], ["Si", 0.6668, 0.6671, 0.5449], ["Si", 0.8341, 0.0005, 0.5451], ["Si", 0.6673, 0.167, 0.5455], ["Si", 0.8325, 0.4999, 0.5452], ["Si", 0.0004, 0.8336, 0.5454], ["Si", 0.0009, 0.3347, 0.5453], ["C", 0.1667, 0.5, 0.5313], ["C", 0.3333, 0.8333, 0.5313], ["C", 0.1667, 1.0, 0.5313], ["C", 0.3333, 0.3333, 0.5313], ["C", 0.5, 0.6667, 0.5313], ["C", 0.5, 0.1667, 0.5313], ["C", 0.6667, 0.5, 0.5313], ["C", 0.8333, 0.8333, 0.5313], ["C", 0.6667, 1.0, 0.5313], ["C", 0.8333, 0.3333, 0.5313], ["C", 0.0, 0.6667, 0.5313], ["C", 0.0, 0.1667, 0.5313], ["Si", 0.1667, 0.5, 0.4898], ["Si", 0.3333, 0.8333, 0.4898], ["Si", 0.1667, 1.0, 0.4898], ["Si", 0.3333, 0.3333, 0.4898], ["Si", 0.5, 0.6667, 0.4898], ["Si", 0.5, 0.1667, 0.4898], ["Si", 0.6667, 0.5, 0.4898], ["Si", 0.8333, 0.8333, 0.4898], ["Si", 0.6667, 1.0, 0.4898], ["Si", 0.8333, 0.3333, 0.4898], ["Si", 0.0, 0.6667, 0.4898], ["Si", 0.0, 0.1667, 0.4898], ["C", 0.1667, 0.6667, 0.476], ["C", 0.3333, 0.0, 0.476], ["C", 0.1667, 0.1667, 0.476], ["C", 0.3333, 0.5, 0.476], ["C", 0.5, 0.8333, 0.476], ["C", 0.5, 0.3333, 0.476], ["C", 0.6667, 0.6667, 0.476], ["C", 0.8333, 0.0, 0.476], ["C", 0.6667, 0.1667, 0.476], ["C", 0.8333, 0.5, 0.476], ["C", 0.0, 0.8333, 0.476], ["C", 0.0, 0.3333, 0.476], ["Si", 0.1667, 0.6667, 0.4347], ["Si", 0.3333, 0.0, 0.4347], ["Si", 0.1667, 0.1667, 0.4347], ["Si", 0.3333, 0.5, 0.4347], ["Si", 0.5, 0.8333, 0.4347], ["Si", 0.5, 0.3333, 0.4347], ["Si", 0.6667, 0.6667, 0.4347], ["Si", 0.8333, 0.0, 0.4347], ["Si", 0.6667, 0.1667, 0.4347], ["Si", 0.8333, 0.5, 0.4347], ["Si", 0.0, 0.8333, 0.4347], ["Si", 0.0, 0.3333, 0.4347], ["C", 1.0, 0.5, 0.421], ["C", 0.1667, 0.8333, 0.421], ["C", 0.0, 0.0, 0.421], ["C", 0.1667, 0.3333, 0.421], ["C", 0.3333, 0.6667, 0.421], ["C", 0.3333, 0.1667, 0.421], ["C", 0.5, 0.5, 0.421], ["C", 0.6667, 0.8333, 0.421], ["C", 0.5, 1.0, 0.421], ["C", 0.6667, 0.3333, 0.421], ["C", 0.8333, 0.6667, 0.421], ["C", 0.8333, 0.1667, 0.421], ["Si", 1.0, 0.5, 0.3796], ["Si", 0.1667, 0.8333, 0.3796], ["Si", 0.0, 0.0, 0.3796], ["Si", 0.1667, 0.3333, 0.3796], ["Si", 0.3333, 0.6667, 0.3796], ["Si", 0.3333, 0.1667, 0.3796], ["Si", 0.5, 0.5, 0.3796], ["Si", 0.6667, 0.8333, 0.3796], ["Si", 0.5, 1.0, 0.3796], ["Si", 0.6667, 0.3333, 0.3796], ["Si", 0.8333, 0.6667, 0.3796], ["Si", 0.8333, 0.1667, 0.3796], ["C", 0.1667, 0.6667, 0.3658], ["C", 0.3333, 0.0, 0.3658], ["C", 0.1667, 0.1667, 0.3658], ["C", 0.3333, 0.5, 0.3658], ["C", 0.5, 0.8333, 0.3658], ["C", 0.5, 0.3333, 0.3658], ["C", 0.6667, 0.6667, 0.3658], ["C", 0.8333, 0.0, 0.3658], ["C", 0.6667, 0.1667, 0.3658], ["C", 0.8333, 0.5, 0.3658], ["C", 0.0, 0.8333, 0.3658], ["C", 0.0, 0.3333, 0.3658], ["H", 0.1667, 0.6667, 0.3423], ["H", 0.3333, 0.0, 0.3423], ["H", 0.1667, 0.1667, 0.3423], ["H", 0.3333, 0.5, 0.3423], ["H", 0.5, 0.8333, 0.3423], ["H", 0.5, 0.3333, 0.3423], ["H", 0.6667, 0.6667, 0.3423], ["H", 0.8333, 0.0, 0.3423], ["H", 0.6667, 0.1667, 0.3423], ["H", 0.8333, 0.5, 0.3423], ["H", 0.0, 0.8333, 0.3423], ["H", 0.0, 0.3333, 0.3423], ["Si", 0.9993, 0.4984, 0.0007], ["Si", 0.162, 0.8313, 0.9994], ["Si", 0.9938, 0.9933, 0.9999], ["Si", 0.1666, 0.3255, 0.0002], ["Si", 0.3292, 0.6619, 0.9997], ["Si", 0.3292, 0.1613, 0.9995], ["Si", 0.4991, 0.4977, 0.9995], ["Si", 0.6633, 0.8296, 0.9985], ["Si", 0.4944, 0.9946, 0.001], ["Si", 0.6644, 0.3278, 0.0003], ["Si", 0.8303, 0.6631, 0.9997], ["Si", 0.8357, 0.1656, 0.9987], ["C", 0.1652, 0.6655, 0.0135], ["C", 0.3298, 0.9969, 0.0138], ["C", 0.1631, 0.1594, 0.0138], ["C", 0.3319, 0.4966, 0.0131], ["C", 0.4969, 0.8285, 0.0132], ["C", 0.4978, 0.3298, 0.0129], ["C", 0.6647, 0.6645, 0.0132], ["C", 0.8294, 0.9968, 0.013], ["C", 0.6656, 0.1624, 0.0131], ["C", 0.8305, 0.4962, 0.0134], ["C", 0.996, 0.8289, 0.0137], ["C", 0.0008, 0.3313, 0.0133], ["Si", 0.1667, 0.6667, 0.055], ["Si", 0.3323, 0.9995, 0.0551], ["Si", 0.1659, 0.165, 0.0551], ["Si", 0.3331, 0.4996, 0.0548], ["Si", 0.4996, 0.8322, 0.0549], ["Si", 0.4995, 0.3327, 0.0548], ["Si", 0.6664, 0.6666, 0.0548], ["Si", 0.8323, 0.9993, 0.0546], ["Si", 0.6667, 0.1659, 0.0549], ["Si", 0.8327, 0.4994, 0.055], ["Si", 0.9993, 0.8325, 0.055], ["Si", 0.0001, 0.3327, 0.0549], ["C", 0.1667, 0.5, 0.0688], ["C", 0.3333, 0.8333, 0.0688], ["C", 0.1667, 1.0, 0.0688], ["C", 0.3333, 0.3333, 0.0688], ["C", 0.5, 0.6667, 0.0688], ["C", 0.5, 0.1667, 0.0688], ["C", 0.6667, 0.5, 0.0688], ["C", 0.8333, 0.8333, 0.0688], ["C", 0.6667, 1.0, 0.0688], ["C", 0.8333, 0.3333, 0.0688], ["C", 0.0, 0.6667, 0.0688], ["C", 0.0, 0.1667, 0.0688], ["Si", 0.1667, 0.5, 0.1103], ["Si", 0.3333, 0.8333, 0.1103], ["Si", 0.1667, 1.0, 0.1103], ["Si", 0.3333, 0.3333, 0.1103], ["Si", 0.5, 0.6667, 0.1103], ["Si", 0.5, 0.1667, 0.1103], ["Si", 0.6667, 0.5, 0.1103], ["Si", 0.8333, 0.8333, 0.1103], ["Si", 0.6667, 1.0, 0.1103], ["Si", 0.8333, 0.3333, 0.1103], ["Si", 0.0, 0.6667, 0.1103], ["Si", 0.0, 0.1667, 0.1103], ["C", 0.1667, 0.6667, 0.1241], ["C", 0.3333, 0.0, 0.1241], ["C", 0.1667, 0.1667, 0.1241], ["C", 0.3333, 0.5, 0.1241], ["C", 0.5, 0.8333, 0.1241], ["C", 0.5, 0.3333, 0.1241], ["C", 0.6667, 0.6667, 0.1241], ["C", 0.8333, 0.0, 0.1241], ["C", 0.6667, 0.1667, 0.1241], ["C", 0.8333, 0.5, 0.1241], ["C", 0.0, 0.8333, 0.1241], ["C", 0.0, 0.3333, 0.1241], ["Si", 0.1667, 0.6667, 0.1654], ["Si", 0.3333, 0.0, 0.1654], ["Si", 0.1667, 0.1667, 0.1654], ["Si", 0.3333, 0.5, 0.1654], ["Si", 0.5, 0.8333, 0.1654], ["Si", 0.5, 0.3333, 0.1654], ["Si", 0.6667, 0.6667, 0.1654], ["Si", 0.8333, 0.0, 0.1654], ["Si", 0.6667, 0.1667, 0.1654], ["Si", 0.8333, 0.5, 0.1654], ["Si", 0.0, 0.8333, 0.1654], ["Si", 0.0, 0.3333, 0.1654], ["C", 1.0, 0.5, 0.1791], ["C", 0.1667, 0.8333, 0.1791], ["C", 0.0, 0.0, 0.1791], ["C", 0.1667, 0.3333, 0.1791], ["C", 0.3333, 0.6667, 0.1791], ["C", 0.3333, 0.1667, 0.1791], ["C", 0.5, 0.5, 0.1791], ["C", 0.6667, 0.8333, 0.1791], ["C", 0.5, 1.0, 0.1791], ["C", 0.6667, 0.3333, 0.1791], ["C", 0.8333, 0.6667, 0.1791], ["C", 0.8333, 0.1667, 0.1791], ["Si", 1.0, 0.5, 0.2206], ["Si", 0.1667, 0.8333, 0.2206], ["Si", 0.0, 0.0, 0.2206], ["Si", 0.1667, 0.3333, 0.2206], ["Si", 0.3333, 0.6667, 0.2206], ["Si", 0.3333, 0.1667, 0.2206], ["Si", 0.5, 0.5, 0.2206], ["Si", 0.6667, 0.8333, 0.2206], ["Si", 0.5, 1.0, 0.2206], ["Si", 0.6667, 0.3333, 0.2206], ["Si", 0.8333, 0.6667, 0.2206], ["Si", 0.8333, 0.1667, 0.2206], ["C", 0.1667, 0.6667, 0.2344], ["C", 0.3333, 0.0, 0.2344], ["C", 0.1667, 0.1667, 0.2344], ["C", 0.3333, 0.5, 0.2344], ["C", 0.5, 0.8333, 0.2344], ["C", 0.5, 0.3333, 0.2344], ["C", 0.6667, 0.6667, 0.2344], ["C", 0.8333, 0.0, 0.2344], ["C", 0.6667, 0.1667, 0.2344], ["C", 0.8333, 0.5, 0.2344], ["C", 0.0, 0.8333, 0.2344], ["C", 0.0, 0.3333, 0.2344], ["H", 0.1667, 0.6667, 0.2578], ["H", 0.3333, 0.0, 0.2578], ["H", 0.1667, 0.1667, 0.2578], ["H", 0.3333, 0.5, 0.2578], ["H", 0.5, 0.8333, 0.2578], ["H", 0.5, 0.3333, 0.2578], ["H", 0.6667, 0.6667, 0.2578], ["H", 0.8333, 0.0, 0.2578], ["H", 0.6667, 0.1667, 0.2578], ["H", 0.8333, 0.5, 0.2578], ["H", 0.0, 0.8333, 0.2578], ["H", 0.0, 0.3333, 0.2578], ["O", 0.9998, 0.5019, 0.9647], ["Y", 0.4062, 0.3784, 0.6717], ["O", 0.5013, 0.4973, 0.9632], ["O", 0.5199, 0.7605, 0.7461], ["O", 0.0238, 0.2284, 0.7564], ["O", 0.3914, 0.085, 0.8298], ["O", 0.3238, 0.6574, 0.9628], ["Y", 0.8815, 0.9893, 0.7716], ["Er", 0.647, 0.5957, 0.8704], ["O", 0.6801, 0.3281, 0.6384], ["Y", 0.2819, 0.3734, 0.8777], ["Y", 0.1751, 0.6138, 0.8668], ["Y", 0.995, 0.7908, 0.8714], ["O", 0.9818, 0.9824, 0.9641], ["O", 0.211, 0.8353, 0.8887], ["O", 0.6654, 0.296, 0.9063], ["O", 0.6855, 0.1844, 0.7481], ["O", 0.8197, 0.5077, 0.7521], ["O", 0.2254, 0.1422, 0.691], ["O", 0.988, 0.5154, 0.6363], ["O", 0.3271, 0.7576, 0.8334], ["Er", 0.8472, 0.554, 0.8048], ["O", 0.6568, 0.8768, 0.808], ["Y", 0.807, 0.8274, 0.6644], ["O", 0.1712, 0.3106, 0.9646], ["O", 0.143, 0.41, 0.8476], ["O", 0.4985, 0.0125, 0.6934], ["Y", 0.4902, 0.322, 0.9339], ["Y", 0.718, 0.1665, 0.67], ["O", 0.267, 0.2277, 0.7931], ["Er", 0.8116, 0.5102, 0.668], ["O", 0.9952, 0.9512, 0.9013], ["Y", 0.4842, 0.8117, 0.6658], ["O", 0.8423, 0.1738, 0.9627], ["O", 0.8144, 0.7666, 0.8434], ["O", 0.6096, 0.4126, 0.6967], ["O", 0.3269, 0.1816, 0.8989], ["Er", 0.1395, 0.1186, 0.9323], ["Y", 0.9245, 0.373, 0.7439], ["Er", 0.1889, 0.6611, 0.792], ["Er", 0.7985, 0.966, 0.8458], ["O", 0.1773, 0.8445, 0.6376], ["O", 0.6604, 0.843, 0.6342], ["O", 0.1224, 0.6111, 0.7445], ["O", 0.5824, 0.6938, 0.6854], ["O", 0.0715, 0.9815, 0.7537], ["O", 0.2899, 0.5859, 0.9053], ["O", 0.1972, 0.3848, 0.6984], ["Y", 0.9805, 0.7345, 0.7426], ["O", 0.7775, 0.7549, 0.7621], ["O", 0.6582, 0.7732, 0.899], ["Er", 0.3082, 0.5783, 0.7311], ["O", 0.6639, 0.3201, 0.9633], ["O", 0.9763, 0.4413, 0.7943], ["O", 0.3655, 0.8936, 0.7797], ["Y", 0.5435, 0.6524, 0.7881], ["Y", 0.8434, 0.5003, 0.9339], ["Er", 0.2371, 0.0068, 0.7864], ["Y", 0.3052, 0.8238, 0.9346], ["O", 0.6834, 0.4176, 0.843], ["O", 0.8272, 0.6696, 0.636], ["O", 0.1755, 0.349, 0.6375], ["O", 0.6041, 0.4664, 0.7865], ["Y", 0.2211, 0.2161, 0.7368], ["O", 0.83, 0.6444, 0.9018], ["O", 0.6959, 0.1074, 0.8514], ["Y", 0.04, 0.1707, 0.6684], ["O", 0.5052, 0.5046, 0.6355], ["O", 0.1603, 0.8348, 0.9637], ["O", 0.4851, 0.9888, 0.965], ["O", 0.3251, 0.6603, 0.6352], ["O", 0.8635, 0.7065, 0.6996], ["Y", 0.1105, 0.4269, 0.9346], ["O", 0.8614, 0.1791, 0.6361], ["O", 0.2945, 0.6954, 0.6939], ["O", 0.3496, 0.1891, 0.6372], ["Er", 0.8294, 0.819, 0.9322], ["O", 0.8268, 0.6584, 0.9635], ["Y", 0.5039, 0.9551, 0.8189], ["Er", 0.6583, 0.1241, 0.9369], ["O", 0.4303, 0.44, 0.7348], ["O", 0.8244, 0.0333, 0.6868], ["Er", 0.3962, 0.0482, 0.8781], ["O", 0.9965, 0.9979, 0.6373], ["Er", 0.4896, 0.6498, 0.9314], ["Y", 0.1468, 0.5187, 0.6658], ["O", 0.505, 0.0054, 0.6372], ["O", 0.3848, 0.1223, 0.7489], ["Er", 0.4718, 0.3232, 0.8189], ["O", 0.9733, 0.4605, 0.9017], ["O", 0.4538, 0.4852, 0.8415], ["O", 0.6575, 0.8205, 0.9621], ["O", 0.9591, 0.0834, 0.8147], ["Er", 0.8082, 0.345, 0.8662], ["Y", 0.3151, 0.0143, 0.6654], ["Y", 0.6468, 0.6353, 0.7227], ["O", 0.8943, 0.3784, 0.6918], ["Er", 0.4986, 0.9791, 0.7397], ["O", 0.0499, 0.7617, 0.7909], ["Y", 0.5866, 0.3343, 0.7436], ["Y", 0.1173, 0.3211, 0.8029], ["O", 0.9767, 0.5918, 0.8472], ["O", 0.3269, 0.1619, 0.9631], ["O", 0.1051, 0.2631, 0.9068], ["O", 0.4926, 0.9745, 0.9082], ["O", 0.4838, 0.4778, 0.9045], ["O", 0.3001, 0.5379, 0.7819]]}, "definitions": "The barrier for holes is the channel's valence edge less the insulator's, and that for electrons is the insulator's conduction edge less the channel's. By our own rule, the glass's valence edge passes over one filled level for every 20 anions, which in oxides usually puts it 0.2 to 0.7 eV under the highest, and with nitrogen can put it further. Its conduction edge passes over up to as many empty levels that are spread over fewer than ten atoms.", "run_times": ["r²SCAN and HSE06 on the channel's crystal in our DFT code (8 atoms): 8 s on 16 vCPUs (Intel Xeon).", "melt, quench and vibrations of the glass with PET-MAD, 6 runs (100 atoms): 2,174 to 2,250 s each on 4 vCPUs (AMD EPYC).", "r²SCAN relaxation of the glass in our DFT code, 6 runs (100 atoms): 109 to 441 s each on 16 vCPUs (AMD EPYC, Intel Xeon).", "levels of the glass in our DFT code, once with HSE06 and twice with dielectric-dependent PBE0, 6 runs (100 atoms): 219 to 550 s each on 16 vCPUs (AMD EPYC, Intel Xeon).", "melt and quench of the insulator on the channel with PET-MAD, 10 runs (275 atoms): 1,097 to 1,901 s each on 16 vCPUs (AMD EPYC).", "r²SCAN relaxation of the stack in our DFT code, 10 runs (371 atoms): 207 to 503 s each on 16 vCPUs (AMD EPYC, Intel Xeon)."]}